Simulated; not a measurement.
{"formula": "Bi4V2O11", "space_group": "P-1", "property": "Seebeck coefficient against doping and temperature", "of": {"carriers": "holes"}, "method": {"name": "Boltzmann equation at a constant relaxation time, on HSE06's bands with spin–orbit coupling, as our own script fitted them to its levels and r²SCAN's", "program": "The DFT code and BoltzTraP2 26.3.1", "known_error": "In our only tests with gaps over 1 eV in r²SCAN, on three oxides and TiCoSb, whose gaps reach 2.2 eV, it fell short of all 14 measured coefficients, typically by a third."}, "notes": ["BoltzTraP2 interpolated the bands from 287 k-points that symmetry leaves distinct, and misses further points near the edges by about 1 meV.", "Each mass is that of one parabolic band with as many holes and the same conductivity or Seebeck coefficient.", "The values without an axis are for grains of all orientations side by side. In so low a symmetry the axes are the conductivity's principal ones, which are found anew at each doping and temperature.", "While one sign of carrier conducts, the coefficient depends on how the relaxation time changes with energy, and not on its length. The second set of values has scattering in proportion to the density of states, which in doped crystals missed measurements by more, nearly always falling short, and sometimes had the wrong sign.", "The highest power factor is sought among the dopings of 10¹⁷ to 10²¹ per cm³ that give the coefficient the carriers' own sign, and leave the Fermi level within 0.5 eV of the gap.", "Doping only moves the Fermi level in the static crystal's bands, which is crude at 10²¹ per cm³. Phonon drag and polarons are left out, and whether the crystal can be so doped or so heated isn't calculated."], "caution": "The crystal's structure or ground state is in some doubt; see the notes after the results.", "structure": {"cell": {"a": 5.675, "b": 5.665, "c": 8.167, "alpha": 72.41, "beta": 86.84, "gamma": 85.68}, "sites": [["Bi", "2i", 0.2508, 0.4685, 0.6642], ["Bi", "2i", 0.2617, 0.085, 0.346], ["V", "2i", 0.2283, 0.7528, 0.0264], ["O", "1a", 0, 0, 0], ["O", "2i", 0.0168, 0.7629, 0.4939], ["O", "2i", 0.1142, 0.4876, 0.1516], ["O", "2i", 0.3386, 0.7291, 0.8324], ["O", "2i", 0.4376, 0.8053, 0.1438], ["O", "2i", 0.4877, 0.2574, 0.4879]], "relaxed_in": "r²SCAN", "starting_structure": "a calculated one from the Alexandria database"}, "values": {"net_doping_per_cm3": [1e+18, 1e+19, 1e+20, 1e+21], "seebeck_coefficient_microvolt_per_K": {"300 K": [646, 448, 255, 97], "600 K": [733, 534, 337, 148], "900 K": [773, 574, 376, 181]}, "seebeck_coefficient_with_scattering_by_density_of_states_microvolt_per_K": {"300 K": [582, 384, 190, 26], "600 K": [673, 475, 278, 99], "900 K": [730, 532, 335, 148]}, "seebeck_coefficient_by_axis_microvolt_per_K": {"best conducting": {"300 K": [638, 440, 247, 94], "600 K": [727, 529, 332, 144], "900 K": [764, 566, 368, 171]}, "second": {"300 K": [660, 463, 270, 102], "600 K": [740, 541, 344, 151], "900 K": [782, 583, 385, 190]}, "third": {"300 K": [668, 470, 274, 104], "600 K": [750, 552, 354, 167], "900 K": [800, 602, 404, 213]}}, "conductivity_over_relaxation_time_1e18_per_ohm_m_s": {"300 K": [0.012, 0.12, 1.2, 9.4], "600 K": [0.0083, 0.083, 0.81, 6.7], "900 K": [0.006, 0.06, 0.59, 5.1]}, "conductivity_over_relaxation_time_by_axis_1e18_per_ohm_m_s": {"best conducting": {"300 K": [0.025, 0.25, 2.4, 18], "600 K": [0.016, 0.16, 1.6, 13], "900 K": [0.011, 0.11, 1.1, 9.5]}, "second": {"300 K": [0.0086, 0.086, 0.86, 7.8], "600 K": [0.0063, 0.063, 0.62, 5.3], "900 K": [0.0047, 0.047, 0.47, 4.1]}, "third": {"300 K": [0.0032, 0.032, 0.32, 2.7], "600 K": [0.0025, 0.024, 0.24, 2.1], "900 K": [0.002, 0.02, 0.19, 1.8]}}, "fermi_level_below_the_valence_band_top_eV": {"300 K": [-0.13, -0.07, -0.01, 0.08], "600 K": [-0.33, -0.21, -0.09, 0.05], "900 K": [-0.55, -0.37, -0.19, 0.0]}, "conductivity_mass_in_electron_masses": {"300 K": [2.3, 2.3, 2.4, 3.0], "600 K": [3.4, 3.4, 3.5, 4.2], "900 K": [4.7, 4.7, 4.8, 5.5]}, "seebeck_mass_in_electron_masses": {"300 K": [3.2, 3.3, 3.3, 3.5], "600 K": [3.2, 3.2, 3.2, 3.0], "900 K": [2.9, 2.9, 2.9, 2.7]}, "highest_power_factor_over_relaxation_time_1e10_W_per_m_K2_s": {"300 K": 10, "600 K": 16, "900 K": 17}, "doping_at_that_power_factor_per_cm3": {"300 K": 4e+20, "600 K": 6e+20, "900 K": 9e+20}, "seebeck_coefficient_at_that_power_factor_microvolt_per_K": {"300 K": 147, "600 K": 185, "900 K": 190}, "gap_of_these_bands_eV": 3.17}, "ground_state": {"method": "r²SCAN", "program": "dft", "energy_above_hull_meV_per_atom": 11, "magnetic_order": "none"}, "notes_on_the_results": {"notes": ["The bands are r²SCAN's, corrected by a fit to HSE06's own levels at 40 k-points. Near the edges the fit misses a point that is left out of it by about 8 meV, on average.", "The bands have a gap of 3.17 eV, against a gap of 2.39 eV in r²SCAN with spin–orbit coupling.", "Within 0.3 eV of their top, the valence bands have maxima at the zone-boundary point k = (0.5, 0, 0) (one valley) and at a point near k = (−0.33, 0.35, 0.1) (2 valleys, 0.21 eV lower). Here k is in the reciprocal axes of the conventional cell. Valleys with a barrier of under 15 meV between them count as one.", "The remaining notes are on the crystal's structure and ground state.", "Such an estimate is often off by about 10 meV per atom. The estimate rests on a structure that a learned potential relaxed, and DFT didn't.", "Another structure of this formula, one from the Materials Project in space group P2_1/c, lies 5 meV per atom below the crystal.", "Without spin–orbit coupling, a wide gap in r²SCAN of an oxide of Bi is typically within about 10% of the measured edge of absorption."]}, "run_times": {"this_property": ["r²SCAN+SOC single point with band energies, 6 runs (17 atoms, 48 k-points): from 21 s (bands at 10 k-points) to 58 s (bands at 95 k-points) on 16 vCPUs (AMD EPYC), summing to 3.8 min.", "Gaussian-process model of a hybrid's correction to the bands, 3 runs: 1 to 2 s each on 4 vCPUs (AMD EPYC), summing to 5 s.", "HSE06+SOC single point with band energies, 3 runs (17 atoms, 18 k-points, light settings): from 1.8 min (bands at 9 k-points) to 2.0 min (bands at 12 k-points) on 16 vCPUs (AMD EPYC), summing to 5.6 min.", "BoltzTraP2, band interpolation and Boltzmann transport (17 atoms, 11 bands, 287 irreducible k-points): 4 s on 4 vCPUs (AMD EPYC).", "BoltzTraP2, band interpolation and search for valleys (17 atoms, 11 bands, 287 irreducible k-points): 2 s on 4 vCPUs (AMD EPYC).", "Together these used 2.5 vCPU-hours."]}}